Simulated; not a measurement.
{"series": "On fluorides and fluorinated surfaces, SiH₄ hands one H to a metal atom, and leaves with one of the surface's halogen atoms", "what_changes": "the surface", "about": "These values are gathered from the members' own records, and the series may have further members that aren't given here. A pair of members is compared in the methods that have both. The methods disagree on it if two put it in opposite orders, each by more than any stated margin, and it's otherwise too close to tell if one is within that margin. Signs are counted likewise. A percentage is null where the mean size is within the margin. Agreement between methods doesn't show that they're right.", "quantities": [{"quantity": "the barrier from the lowest earlier minimum on the surface to the saddle, in eV", "methods_and_checks": ["A model of a step in thermal atomic layer etching. Materials and reagents are varied systematically, so this pair needn't be a known or workable etch. A star marks what is bound to the surface. Each gas is the one written molecule, though some would condense or form dimers, as those of Al and Ga do strongly. Plane-wave PAW DFT on slabs in the DFT code, with no zero-point terms. A learned potential proposed the structures, r²SCAN+rVV10 converged them, and any other method is a single point on those. This sort missed our check against the temperatures at which chlorosilanes begin to exchange Cl for F on fluoride powders, which tests only an order. Over 14 cases, the path's highest point over the free reagent in r²SCAN+rVV10 put 16 of 22 like pairs (73%) in the measured order, where the mark was 75% and chance gives 50%. No other reagent or sort of surface was tested. Si(CH₃)₄, which doesn't react, lay above SiCl₄ on 5 of the 5 fluorides that have both values, where the mark was 5 of 6. No single step's measured barrier was found. RPBE has no dispersion term, so can put a state that dispersion binds, as it does a large adsorbed molecule, far too high. The methods' agreement is therefore also counted without it. A search with twice the effort and another seed led DFT to a highest saddle or a product over 0.1 eV lower in 8 of 28 repeated cases (by up to 1.19 eV), and to another sort of outcome in 3. On bare oxides alone, it found a lower one in 4 of 7. "], "members": [{"member": "LiF(100)", "note": "F* + SiH₄ → H* + SiH₃F. Si goes to a bridging F that isn't bonded to that Li atom. Its path ends far above the lowest product."}, {"member": "fluorinated monoclinic HfO₂(-111), with 18.3 F per nm²", "note": "F* + SiH₄ → H* + SiH₃F. Si goes to a terminal F of the same Hf atom. In r²SCAN+rVV10 this path's own products lie 0.3 eV above the saddle. It's on the prepared surface, which can rebuild to a lower form. Its own record lists a doubt.", "r²SCAN+rVV10": 1.06, "HSE06-D3(BJ)": 1.07, "rev-vdW-DF2": 1.07, "RPBE": 1.11, "ωB97M-V": 1.14}, {"member": "fluorinated wurtzite ZnO(10-10), with 11.9 F per nm²", "note": "F* + SiH₄ → H* + SiH₃F. Si goes to a bridging F of the same Zn atom. It's on the prepared surface, which can rebuild to a lower form. Its own record lists a doubt.", "r²SCAN+rVV10": 0.64, "HSE06-D3(BJ)": 0.65, "rev-vdW-DF2": 0.66, "RPBE": 0.8, "ωB97M-V": 0.72}, {"member": "fluorinated β-Ga₂O₃(010), with 11.6 F per nm²", "note": "F* + SiH₄ → H* + SiH₃F. Si goes to a bridging F of the same Ga atom. It's on the prepared surface, which can rebuild to a lower form.", "r²SCAN+rVV10": 0.47, "HSE06-D3(BJ)": 0.41, "rev-vdW-DF2": 0.47, "RPBE": 0.53, "ωB97M-V": 0.51}], "agreement": {"margin": 0.03, "all methods but RPBE": {"on_each_member's_sign": {"agree": 3, "disagree": 0}, "on_each_pair's_order": {"agree": 3, "disagree": 0}}, "all methods": {"on_each_member's_sign": {"agree": 3, "disagree": 0}, "on_each_pair's_order": {"agree": 3, "disagree": 0}}, "HSE06-D3(BJ) against r²SCAN+rVV10": {"on_each_member's_sign": {"agree": 3, "disagree": 0}, "on_each_pair's_order": {"agree": 3, "disagree": 0}, "mean_difference": -0.0133, "mean_absolute_difference_as_percent_of_the_mean_size": 3.7, "mean_absolute_difference_in_changes_between_members_as_percent_of_their_mean_size": 11.9}, "rev-vdW-DF2 against r²SCAN+rVV10": {"on_each_member's_sign": {"agree": 3, "disagree": 0}, "on_each_pair's_order": {"agree": 3, "disagree": 0}, "mean_difference": 0.01, "mean_absolute_difference_as_percent_of_the_mean_size": 1.4, "mean_absolute_difference_in_changes_between_members_as_percent_of_their_mean_size": 3.4}, "ωB97M-V against r²SCAN+rVV10": {"on_each_member's_sign": {"agree": 3, "disagree": 0}, "on_each_pair's_order": {"agree": 3, "disagree": 0}, "mean_difference": 0.0667, "mean_absolute_difference_as_percent_of_the_mean_size": 9.2, "mean_absolute_difference_in_changes_between_members_as_percent_of_their_mean_size": 6.8}, "RPBE against r²SCAN+rVV10": {"on_each_member's_sign": {"agree": 3, "disagree": 0}, "on_each_pair's_order": {"agree": 3, "disagree": 0}, "mean_difference": 0.09, "mean_absolute_difference_as_percent_of_the_mean_size": 12.4, "mean_absolute_difference_in_changes_between_members_as_percent_of_their_mean_size": 18.6}}}, {"quantity": "the saddle's energy from the gas, in eV", "methods_and_checks": ["A model of a step in thermal atomic layer etching. Materials and reagents are varied systematically, so this pair needn't be a known or workable etch. A star marks what is bound to the surface. Each gas is the one written molecule, though some would condense or form dimers, as those of Al and Ga do strongly. Plane-wave PAW DFT on slabs in the DFT code, with no zero-point terms. A learned potential proposed the structures, r²SCAN+rVV10 converged them, and any other method is a single point on those. This sort missed our check against the temperatures at which chlorosilanes begin to exchange Cl for F on fluoride powders, which tests only an order. Over 14 cases, the path's highest point over the free reagent in r²SCAN+rVV10 put 16 of 22 like pairs (73%) in the measured order, where the mark was 75% and chance gives 50%. No other reagent or sort of surface was tested. Si(CH₃)₄, which doesn't react, lay above SiCl₄ on 5 of the 5 fluorides that have both values, where the mark was 5 of 6. No single step's measured barrier was found. RPBE has no dispersion term, so can put a state that dispersion binds, as it does a large adsorbed molecule, far too high. The methods' agreement is therefore also counted without it. A search with twice the effort and another seed led DFT to a highest saddle or a product over 0.1 eV lower in 8 of 28 repeated cases (by up to 1.19 eV), and to another sort of outcome in 3. On bare oxides alone, it found a lower one in 4 of 7. "], "members": [{"member": "LiF(100)", "note": "F* + SiH₄ → H* + SiH₃F. Si goes to a bridging F that isn't bonded to that Li atom. Its path ends far above the lowest product."}, {"member": "fluorinated monoclinic HfO₂(-111), with 18.3 F per nm²", "note": "F* + SiH₄ → H* + SiH₃F. Si goes to a terminal F of the same Hf atom. In r²SCAN+rVV10 this path's own products lie 0.3 eV above the saddle. It's on the prepared surface, which can rebuild to a lower form. Its own record lists a doubt.", "r²SCAN+rVV10": 0.78, "HSE06-D3(BJ)": 0.72, "rev-vdW-DF2": 0.86, "RPBE": 1.46, "ωB97M-V": 0.82}, {"member": "fluorinated wurtzite ZnO(10-10), with 11.9 F per nm²", "note": "F* + SiH₄ → H* + SiH₃F. Si goes to a bridging F of the same Zn atom. It's on the prepared surface, which can rebuild to a lower form. Its own record lists a doubt.", "r²SCAN+rVV10": 0.28, "HSE06-D3(BJ)": 0.31, "rev-vdW-DF2": 0.43, "RPBE": 1.12, "ωB97M-V": 0.4}, {"member": "fluorinated β-Ga₂O₃(010), with 11.6 F per nm²", "note": "F* + SiH₄ → H* + SiH₃F. Si goes to a bridging F of the same Ga atom. It's on the prepared surface, which can rebuild to a lower form.", "r²SCAN+rVV10": -0.18, "HSE06-D3(BJ)": -0.21, "rev-vdW-DF2": -0.06, "RPBE": 0.51, "ωB97M-V": -0.07}], "agreement": {"margin": 0.03, "all methods but RPBE": {"on_each_member's_sign": {"agree": 3, "disagree": 0}, "on_each_pair's_order": {"agree": 3, "disagree": 0}}, "all methods": {"on_each_member's_sign": {"agree": 2, "disagree": 1}, "on_each_pair's_order": {"agree": 3, "disagree": 0}}, "HSE06-D3(BJ) against r²SCAN+rVV10": {"on_each_member's_sign": {"agree": 3, "disagree": 0}, "on_each_pair's_order": {"agree": 3, "disagree": 0}, "mean_difference": -0.02, "mean_absolute_difference_as_percent_of_the_mean_size": 9.7, "mean_absolute_difference_in_changes_between_members_as_percent_of_their_mean_size": 9.4}, "rev-vdW-DF2 against r²SCAN+rVV10": {"on_each_member's_sign": {"agree": 3, "disagree": 0}, "on_each_pair's_order": {"agree": 3, "disagree": 0}, "mean_difference": 0.117, "mean_absolute_difference_as_percent_of_the_mean_size": 28.2, "mean_absolute_difference_in_changes_between_members_as_percent_of_their_mean_size": 7.3}, "ωB97M-V against r²SCAN+rVV10": {"on_each_member's_sign": {"agree": 3, "disagree": 0}, "on_each_pair's_order": {"agree": 3, "disagree": 0}, "mean_difference": 0.09, "mean_absolute_difference_as_percent_of_the_mean_size": 21.8, "mean_absolute_difference_in_changes_between_members_as_percent_of_their_mean_size": 8.3}, "RPBE against r²SCAN+rVV10": {"on_each_member's_sign": {"agree": 2, "disagree": 1}, "on_each_pair's_order": {"agree": 3, "disagree": 0}, "mean_difference": 0.737, "mean_absolute_difference_as_percent_of_the_mean_size": 178.2, "mean_absolute_difference_in_changes_between_members_as_percent_of_their_mean_size": 16.7}}}, {"quantity": "the adsorption energy, in eV", "methods_and_checks": ["A model of a step in thermal atomic layer etching. Materials and reagents are varied systematically, so this pair needn't be a known or workable etch. A star marks what is bound to the surface. Each gas is the one written molecule, though some would condense or form dimers, as those of Al and Ga do strongly. Plane-wave PAW DFT on slabs in the DFT code, with no zero-point terms. A learned potential proposed the structures, r²SCAN+rVV10 converged them, and any other method is a single point on those. This sort missed our check against the temperatures at which chlorosilanes begin to exchange Cl for F on fluoride powders, which tests only an order. Over 14 cases, the path's highest point over the free reagent in r²SCAN+rVV10 put 16 of 22 like pairs (73%) in the measured order, where the mark was 75% and chance gives 50%. No other reagent or sort of surface was tested. Si(CH₃)₄, which doesn't react, lay above SiCl₄ on 5 of the 5 fluorides that have both values, where the mark was 5 of 6. No single step's measured barrier was found. RPBE has no dispersion term, so can put a state that dispersion binds, as it does a large adsorbed molecule, far too high. The methods' agreement is therefore also counted without it. A search with twice the effort and another seed led DFT to a highest saddle or a product over 0.1 eV lower in 8 of 28 repeated cases (by up to 1.19 eV), and to another sort of outcome in 3. On bare oxides alone, it found a lower one in 4 of 7. "], "members": [{"member": "LiF(100)", "note": "F* + SiH₄ → H* + SiH₃F. Its own record lists a doubt.", "r²SCAN+rVV10": -0.23, "HSE06-D3(BJ)": -0.35, "rev-vdW-DF2": -0.17, "RPBE": 0.13, "ωB97M-V": -0.23}, {"member": "fluorinated monoclinic HfO₂(-111), with 18.3 F per nm²", "note": "F* + SiH₄ → H* + SiH₃F. It's on the prepared surface, which can rebuild to a lower form. Its own record lists a doubt.", "r²SCAN+rVV10": -0.28, "HSE06-D3(BJ)": -0.34, "rev-vdW-DF2": -0.2, "RPBE": 0.35, "ωB97M-V": -0.32}, {"member": "fluorinated wurtzite ZnO(10-10), with 11.9 F per nm²", "note": "F* + SiH₄ → H* + SiH₃F. It's on the prepared surface, which can rebuild to a lower form. Its own record lists a doubt.", "r²SCAN+rVV10": -0.36, "HSE06-D3(BJ)": -0.34, "rev-vdW-DF2": -0.23, "RPBE": 0.32, "ωB97M-V": -0.32}, {"member": "fluorinated β-Ga₂O₃(010), with 11.6 F per nm²", "note": "F* + SiH₄ → H* + SiH₃F. It's on the prepared surface, which can rebuild to a lower form.", "r²SCAN+rVV10": -0.64, "HSE06-D3(BJ)": -0.62, "rev-vdW-DF2": -0.53, "RPBE": -0.02, "ωB97M-V": -0.59}], "agreement": {"margin": 0.03, "all methods but RPBE": {"on_each_member's_sign": {"agree": 4, "disagree": 0}, "on_each_pair's_order": {"agree": 3, "disagree": 0, "too_close_to_tell": 3}}, "all methods": {"on_each_member's_sign": {"agree": 0, "disagree": 3, "too_close_to_tell": 1}, "on_each_pair's_order": {"agree": 3, "disagree": 2, "too_close_to_tell": 1}}, "HSE06-D3(BJ) against r²SCAN+rVV10": {"on_each_member's_sign": {"agree": 4, "disagree": 0}, "on_each_pair's_order": {"agree": 3, "disagree": 0, "too_close_to_tell": 3}, "mean_difference": -0.035, "mean_absolute_difference_as_percent_of_the_mean_size": 14.6, "mean_absolute_difference_in_changes_between_members_as_percent_of_their_mean_size": 38.2}, "rev-vdW-DF2 against r²SCAN+rVV10": {"on_each_member's_sign": {"agree": 4, "disagree": 0}, "on_each_pair's_order": {"agree": 4, "disagree": 0, "too_close_to_tell": 2}, "mean_difference": 0.095, "mean_absolute_difference_as_percent_of_the_mean_size": 25.2, "mean_absolute_difference_in_changes_between_members_as_percent_of_their_mean_size": 18.3}, "ωB97M-V against r²SCAN+rVV10": {"on_each_member's_sign": {"agree": 4, "disagree": 0}, "on_each_pair's_order": {"agree": 5, "disagree": 0, "too_close_to_tell": 1}, "mean_difference": 0.0125, "mean_absolute_difference_as_percent_of_the_mean_size": 8.6, "mean_absolute_difference_in_changes_between_members_as_percent_of_their_mean_size": 23.7}, "RPBE against r²SCAN+rVV10": {"on_each_member's_sign": {"agree": 0, "disagree": 3, "too_close_to_tell": 1}, "on_each_pair's_order": {"agree": 3, "disagree": 2, "too_close_to_tell": 1}, "mean_difference": 0.573, "mean_absolute_difference_as_percent_of_the_mean_size": 151.7, "mean_absolute_difference_in_changes_between_members_as_percent_of_their_mean_size": 74.0}}}, {"quantity": "the reaction energy, in eV", "methods_and_checks": ["A model of a step in thermal atomic layer etching. Materials and reagents are varied systematically, so this pair needn't be a known or workable etch. A star marks what is bound to the surface. Each gas is the one written molecule, though some would condense or form dimers, as those of Al and Ga do strongly. Plane-wave PAW DFT on slabs in the DFT code, with no zero-point terms. A learned potential proposed the structures, r²SCAN+rVV10 converged them, and any other method is a single point on those. This sort missed our check against the temperatures at which chlorosilanes begin to exchange Cl for F on fluoride powders, which tests only an order. Over 14 cases, the path's highest point over the free reagent in r²SCAN+rVV10 put 16 of 22 like pairs (73%) in the measured order, where the mark was 75% and chance gives 50%. No other reagent or sort of surface was tested. Si(CH₃)₄, which doesn't react, lay above SiCl₄ on 5 of the 5 fluorides that have both values, where the mark was 5 of 6. No single step's measured barrier was found. RPBE has no dispersion term, so can put a state that dispersion binds, as it does a large adsorbed molecule, far too high. The methods' agreement is therefore also counted without it. A search with twice the effort and another seed led DFT to a highest saddle or a product over 0.1 eV lower in 8 of 28 repeated cases (by up to 1.19 eV), and to another sort of outcome in 3. On bare oxides alone, it found a lower one in 4 of 7. "], "members": [{"member": "LiF(100)", "note": "F* + SiH₄ → H* + SiH₃F. The surface after is in the lowest form that was found with the ligand on that atom, and not the path's own. Its own record lists a doubt.", "r²SCAN+rVV10": 1.51, "rev-vdW-DF2": 1.46, "RPBE": 1.4, "HSE06-D3(BJ)": 1.44, "ωB97M-V": 1.42}, {"member": "fluorinated monoclinic HfO₂(-111), with 18.3 F per nm²", "note": "F* + SiH₄ → H* + SiH₃F. It's on the prepared surface, which can rebuild to a lower form. The surface after is in the lowest form that was found with the ligand on that atom, and not the path's own. Its own record lists a doubt.", "r²SCAN+rVV10": 0.75, "rev-vdW-DF2": 0.56, "RPBE": 0.26, "HSE06-D3(BJ)": 0.52, "ωB97M-V": 0.74}, {"member": "fluorinated wurtzite ZnO(10-10), with 11.9 F per nm²", "note": "F* + SiH₄ → H* + SiH₃F. It's on the prepared surface, which can rebuild to a lower form. The surface after is in the lowest form that was found with the ligand on that atom, and not the path's own. In that form the metal atom has moved by 4.3 Å, and the value includes that. In that form, 1 of the surface's own O has changed site. That state's energy includes this, on which the methods can differ much. Its own record lists a doubt.", "r²SCAN+rVV10": -0.31, "rev-vdW-DF2": -0.33, "RPBE": -0.48, "HSE06-D3(BJ)": -0.31, "ωB97M-V": -0.27}, {"member": "fluorinated β-Ga₂O₃(010), with 11.6 F per nm²", "note": "F* + SiH₄ → H* + SiH₃F. It's on the prepared surface, which can rebuild to a lower form. The surface after is in the lowest form that was found with the ligand on that atom, and not the path's own. In that form, 2 of the surface's own F have gone to new sites, and that state's energy includes this, on which the methods can differ much.", "r²SCAN+rVV10": -0.26, "rev-vdW-DF2": -0.5, "RPBE": -0.82, "HSE06-D3(BJ)": -0.51, "ωB97M-V": -0.29}], "agreement": {"margin": 0.03, "all methods but RPBE": {"on_each_member's_sign": {"agree": 4, "disagree": 0}, "on_each_pair's_order": {"agree": 5, "disagree": 1}}, "all methods": {"on_each_member's_sign": {"agree": 4, "disagree": 0}, "on_each_pair's_order": {"agree": 5, "disagree": 1}}, "rev-vdW-DF2 against r²SCAN+rVV10": {"on_each_member's_sign": {"agree": 4, "disagree": 0}, "on_each_pair's_order": {"agree": 5, "disagree": 1}, "mean_difference": -0.125, "mean_absolute_difference_as_percent_of_the_mean_size": 17.7, "mean_absolute_difference_in_changes_between_members_as_percent_of_their_mean_size": 12.4}, "HSE06-D3(BJ) against r²SCAN+rVV10": {"on_each_member's_sign": {"agree": 4, "disagree": 0}, "on_each_pair's_order": {"agree": 5, "disagree": 1}, "mean_difference": -0.138, "mean_absolute_difference_as_percent_of_the_mean_size": 19.4, "mean_absolute_difference_in_changes_between_members_as_percent_of_their_mean_size": 14.1}, "ωB97M-V against r²SCAN+rVV10": {"on_each_member's_sign": {"agree": 4, "disagree": 0}, "on_each_pair's_order": {"agree": 5, "disagree": 0, "too_close_to_tell": 1}, "mean_difference": -0.0225, "mean_absolute_difference_as_percent_of_the_mean_size": 6.0, "mean_absolute_difference_in_changes_between_members_as_percent_of_their_mean_size": 6.3}, "RPBE against r²SCAN+rVV10": {"on_each_member's_sign": {"agree": 4, "disagree": 0}, "on_each_pair's_order": {"agree": 5, "disagree": 1}, "mean_difference": -0.333, "mean_absolute_difference_as_percent_of_the_mean_size": 47.0, "mean_absolute_difference_in_changes_between_members_as_percent_of_their_mean_size": 25.8}}}]}